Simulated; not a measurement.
{"film": "amorphous In–Ga–Zn oxide (In:Ga:Zn = 2:1:2)", "defect": "an oxygen vacancy", "method": "Plane-wave PAW DFT in VASP 6.6.1, with the potentials In_d, Ga_d_GW, Zn, O and H, at 450 eV, in a periodic amorphous cell of about 72 metal atoms, made self-consistent at the one k-point (¼, ¼, ¼). Each run begins with a rough one in PBEsol, which in a charged cell gives a BRMIX warning, as it starts from neutral atoms. Every run is a single point at a structure that r²SCAN relaxed in our DFT code, in a cell that a learned potential had quenched. A defect's structure is a minimum from a search about one site. It needn't be the lowest there, nor its charge the stable one. The cell has one defect for about 100 O, and a uniform background cancels any charge. Its O are matched to the perfect film's by the least movement, which also names any vacant site, and a distance from the defect is from the nearest of that site and its H. r²SCAN and LAK are meta-GGAs, and HSE06 is a screened hybrid. A quadrupole coupling, as NMR sees it, is C_Q = eQV_zz/h, where V_zz is the largest principal value in size of the electric field gradient at the nucleus, with the atoms at rest and no spin. η is that tensor's asymmetry, from 0 to 1, and near 1 the sign of C_Q means little. Q is 2.85783 for ²H, −25.58 for ¹⁷O, 772 for ¹¹⁵In, 107 for ⁷¹Ga and 122 for ⁶⁷Zn, in mb (Pyykkö, Mol. Phys. 116, 1328, 2018), the last good to 8%. The cores are frozen, so their polarisation is left out. The atoms described are any H, any hydroxyl's O, the nearest metal to any H on metal and, where electrons are trapped, the nearby metal or pair of metals whose spheres gain most s electrons in r²SCAN. Beside an H, those must also match the metals that hold the electrons in our DFT code. If that leaves no O or no metal, the most changed one is added, which is that within 4 Å whose 1s level the defect moves most, up or down. In, Ga and Zn count as bonded to O within 2.65, 2.35 and 2.5 Å, and to H within 2.45, 2.2 and 2.25, and H to O within 1.3.", "film's_making": "The film is modelled by 7 cubic, periodic and stoichiometric cells of 161 atoms, with no surface and no hydrogen of their own. A learned potential cooled each from a melt, at 10 K/ps from 1,900 to 700 K, at no pressure. 1 more of this film's cells was dropped for beginning to crystallise. r²SCAN relaxed the cells to zero pressure, though a cube keeps a shear stress of about 1 GPa, and aged them: it put a vacancy (neutral, and +2) or a proton at each O, or a hydride beside each metal atom, relaxed, undid that and relaxed again, and kept any form that was over 0.04 eV lower with no O–O or metal–metal bond. A wider search can still find lower ones. A sputtered or ALD film isn't made so, and its structure may differ.", "known_errors": "Against PySCF's r²SCAN with all electrons in 11 small molecules, the gradients at In, Ga and Zn were on average 10 to 12% too small with the usual potentials, and 2 to 4% with semicore ones, which free the next s and p shells. With either they were about 4% too small at O, and 3% too large at H. In four cells of amorphous InGaZnO₄, semicore potentials raised In's by 10%, Ga's by 9% and Zn's by 4%. No value here is corrected for that. In five defects' cells with the usual potentials, a cutoff of 600 eV or four k-points moved an element's in r²SCAN by under 1% on average. No larger cell was tried, and no second code has repeated a film.", "lab_check": "Against seven measured couplings of Zn, Ga and O in crystalline oxides and hydroxides, r²SCAN's median miss was 20%, which misses our bar of 15%, LAK's 20% and HSE06's 18%. r²SCAN's were 20 to 26% too small at three Ga, 43% at the one Zn, and up to 17% too large at three O. With semicore potentials, which we tried afterwards, its median miss was 18%. We found none at In or H, or in a film.", "series": "Quadrupole couplings: oxygen vacancies in amorphous In–Ga–Zn oxide (In:Ga:Zn = 2:1:2)", "cell": {"name": "cell 6, site 117", "atoms_with_no_defect": "In28 Ga14 Zn28 O91", "side_Å": 12.82, "film's_density_g/cm³": 6.03}, "charge": "+2", "metals_about_the_vacant_site_in_the_perfect_film": "In2Zn", "atoms_within_4_Å_of_the_defect_or_described_below,_by_their_numbers_in_this_cell,_xyz_in_Å": "the vacant site: 0.00 0.00 0.00; In 7: 0.49 -0.98 -1.87; In 16: -0.99 1.72 1.16; O 146: -0.30 -1.66 1.87; Zn 66: 2.12 0.76 1.12; O 81: 1.23 0.98 -2.27; O 111: 0.78 1.59 2.21; Zn 52: -1.41 -2.48 0.43; O 97: -2.26 0.27 1.84; O 148: -0.85 2.76 -0.53; O 124: -0.39 -2.80 -1.21; O 113: 2.50 -1.12 1.40; O 103: -1.53 -0.88 -2.64; O 76: 2.33 -1.79 -1.24; O 75: 2.97 1.86 -0.18; Ga 36: 1.34 -2.45 2.16; Ga 41: -1.56 -1.01 3.03; In 18: 0.28 2.87 -2.21; O 144: -3.26 -1.75 -0.06; Ga 30: -3.81 -0.26 0.94", "nuclei": [{"nucleus": "¹⁷O of atom 111", "is": "the most changed O within 4 Å", "neighbours_(and_how_many_O_each_metal_has)": "Ga at 1.88 Å (4 O), Zn at 1.92 Å (3 O), In at 2.06 Å (4 O)", "from_the_defect_Å": 2.83, "in_the_perfect_film": "Ga at 1.81 Å (4 O), Zn at 2.00 Å (4 O), In at 2.11 Å (5 O)", "moved_from_there_Å": 0.06, "in_the_perfect_film_in_r²SCAN": {"C_Q_MHz": 4.71, "η": 0.76}, "C_Q_MHz": {"r²SCAN": 6.11, "LAK": 5.6, "HSE06": 6.36}, "η": {"r²SCAN": 0.36, "LAK": 0.38, "HSE06": 0.37}}, {"nucleus": "⁶⁷Zn of atom 66", "is": "the most changed metal within 4 Å", "neighbours": "O at 1.90, 1.92 and 1.94 Å; nearest metal Zn at 2.77 Å", "from_the_defect_Å": 2.52, "in_the_perfect_film": "O at 1.96, 1.97, 2.00 and 2.00 Å; nearest metal In at 2.90 Å", "moved_from_there_Å": 0.54, "in_the_perfect_film_in_r²SCAN": {"C_Q_MHz": 11.9, "η": 0.75}, "C_Q_MHz": {"r²SCAN": 51.8, "LAK": 52.6, "HSE06": 52.0}, "η": {"r²SCAN": 0.12, "LAK": 0.12, "HSE06": 0.14}}], "other_atoms_within_4_Å": {"columns": "the atom (and its neighbours), its distance from the defect in Å, C_Q in MHz in the perfect film in r²SCAN, the same here in r²SCAN, LAK and HSE06, and η here in r²SCAN", "rows": ["In 7 (5 O, was 6 O) 2.17 -206 224 220 243 0.34", "In 16 (4 O, was 5 O) 2.30 232 250 246 267 0.66", "O 146 (Ga2Zn) 2.52 6.81 5.31 4.99 5.48 0.45", "O 81 (In3Zn) 2.77 -1.85 -2.69 -2.56 -2.80 0.26", "Zn 52 (4 O) 2.88 13.6 13.1 13.3 13.3 0.93", "O 97 (InGa2) 2.92 4.30 5.12 4.76 5.33 0.44", "O 148 (In2Zn) 2.94 4.26 5.61 5.01 5.90 0.49", "O 124 (In3Zn) 3.07 1.97 -1.10 -1.14 -1.02 0.33", "O 113 (Ga2Zn2) 3.08 -2.37 -3.20 -3.04 -3.30 0.25", "O 103 (In3Zn) 3.17 2.45 2.35 2.23 2.54 0.83", "O 76 (InGaZn, was In2GaZn) 3.19 3.64 4.41 4.16 4.59 0.74", "O 75 (GaZn2) 3.50 4.16 4.16 3.80 4.34 0.25", "Ga 36 (4 O) 3.54 17.8 24.2 24.4 25.0 0.47", "Ga 41 (4 O) 3.55 -16.0 -19.0 -19.0 -19.8 0.86", "In 18 (5 O, was 4 O) 3.63 243 239 236 254 0.79", "O 144 (InGaZn2) 3.70 -0.98 -1.11 -1.03 -1.21 0.47", "Ga 30 (4 O) 3.94 -15.9 -17.6 -17.7 -18.6 0.27"]}, "run_times": ["r²SCAN ground state, with core levels and field gradients, in VASP, 2 runs (160 to 161 atoms): 481 to 558 s each on 16 vCPUs (AMD EPYC, Intel Xeon).", "LAK ground state, with core levels and field gradients, in VASP (160 atoms): 779 s on 16 vCPUs (AMD EPYC).", "HSE06 ground state, with core levels and field gradients, in VASP (160 atoms): 2,865 s on 16 vCPUs (AMD EPYC)."]}